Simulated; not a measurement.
{"formula": "YSc3P4", "space_group": "Cmmm", "property": "plasma frequency and Fermi velocity", "method": {"name": "r²SCAN", "program": "The DFT code and BoltzTraP2 26.3.1", "known_error": "In our tests on 28 metals, its plasma frequencies missed the measured ones by 13% in the median and were mostly too high, most of all in the magnets Fe and FeSn, at 1.7 and 2.6 times the measured."}, "notes": ["The sums over the Fermi surface are at 300 K, without spin–orbit coupling. The plasma frequency is Drude's, unscreened. All electrons are taken to have one mean free path λ, which isn't calculated. Correlations that make electrons heavier are left out."], "caution": "Some of these results are doubtful; see the notes after them.", "structure": {"cell": {"a": 7.653, "b": 10.831, "c": 3.831}, "sites": [["Y", "2a", 0, 0, 0], ["Sc", "2b", 0.5, 0, 0], ["Sc", "4f", 0.25, 0.25, 0.5], ["P", "4h", 0.2606, 0, 0.5], ["P", "4i", 0, 0.2553, 0]], "relaxed_in": "r²SCAN", "starting_structure": "a calculated one from the Alexandria database"}, "values": {"plasma_frequency_eV": 2.25, "rms_fermi_velocity_1e5_m_per_s": 6.33, "resistivity_times_mean_free_path_1e-16_ohm_m2": 63.9, "lowest_plasma_frequency_eV": 2.14, "highest_plasma_frequency_eV": 2.44, "resistivity_times_mean_free_path_along_best_axis_1e-16_ohm_m2": 55.6, "resistivity_times_mean_free_path_along_worst_axis_1e-16_ohm_m2": 69.3}, "ground_state": {"method": "r²SCAN", "program": "dft", "energy_above_hull_meV_per_atom": 24, "magnetic_order": "none"}, "notes_on_the_results": {"notes": ["The plasma frequency is 2.44 eV along b, 2.15 along a and 2.14 along c, with a root mean square of 2.25. On their own k-mesh, these sums have 0.096 states per eV and atom at the Fermi level.", "The resistivity times λ is 55.6 × 10⁻¹⁶ Ω m² along b, 68.6 along a and 69.3 along c, with a harmonic mean of 63.9.", "A check of the slopes at some points suggests that the interpolation makes the plasma frequency about 5% too low."]}, "run_times": {"this_property": ["r²SCAN single point with band energies (8 atoms, 250 k-points, bands at 88 k-points): 14 s on 4 vCPUs (AMD EPYC).", "r²SCAN single point with band energies, 15 runs (8 atoms, 250 k-points): from 7 s (bands at 320 k-points) to 29 s (bands at 2,146 k-points) on 16 vCPUs (AMD EPYC), summing to 4.1 min.", "BoltzTraP2, band interpolation and Boltzmann transport, 4 runs (8 atoms, 5 bands): from 4 s (230 irreducible k-points) to 11 s (1,458 irreducible k-points) on 4 vCPUs (Intel Xeon), summing to 25 s.", "BoltzTraP2, band interpolation and Boltzmann transport, 2 runs (8 atoms, 5 bands): 52 s (4,068 irreducible k-points) and 9.1 min (10,728 irreducible k-points) on 32 vCPUs (AMD EPYC).", "Together these used 6.4 vCPU-hours."]}}